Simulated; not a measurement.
{"formula": "Ta5W4Mn", "space_group": "P4/mmm", "property": "plasma frequency and Fermi velocity", "method": {"name": "r²SCAN", "program": "The DFT code and BoltzTraP2 26.3.1", "known_error": "In our tests on 28 metals, its plasma frequencies missed the measured ones by 13% in the median and were mostly too high, most of all in the magnets Fe and FeSn, at 1.7 and 2.6 times the measured."}, "notes": ["BoltzTraP2 interpolated the bands from 840 irreducible k-points. The sums over the Fermi surface are at 300 K, without spin–orbit coupling. The plasma frequency is Drude's, unscreened. All electrons are taken to have one mean free path λ, which isn't calculated. Correlations that make electrons heavier are left out."], "structure": {"cell": {"a": 3.192, "c": 16.004}, "sites": [["Ta", "1a", 0, 0, 0], ["Ta", "2g", 0, 0, 0.2039], ["Ta", "2g", 0, 0, 0.4066], ["W", "2h", 0.5, 0.5, 0.1016], ["W", "2h", 0.5, 0.5, 0.3048], ["Mn", "1d", 0.5, 0.5, 0.5]], "relaxed_in": "r²SCAN", "starting_structure": "a calculated one from the Alexandria database"}, "values": {"plasma_frequency_eV": 6.56, "rms_fermi_velocity_1e5_m_per_s": 7.09, "resistivity_times_mean_free_path_1e-16_ohm_m2": 8.97, "lowest_plasma_frequency_eV": 5.42, "highest_plasma_frequency_eV": 7.06, "resistivity_times_mean_free_path_along_best_axis_1e-16_ohm_m2": 7.68, "resistivity_times_mean_free_path_along_worst_axis_1e-16_ohm_m2": 13.5}, "ground_state": {"method": "r²SCAN", "program": "dft", "energy_above_hull_meV_per_atom": 30, "magnetic_order": "none"}, "notes_on_the_results": {"notes": ["The plasma frequency is 7.06 eV in the ab plane and 5.42 along c, with a root mean square of 6.56. On their own k-mesh, these sums have 0.53 states per eV and atom at the Fermi level.", "The resistivity times λ is 7.68 × 10⁻¹⁶ Ω m² in the ab plane and 13.5 along c, with a harmonic mean of 8.97."]}, "run_times": {"this_property": ["r²SCAN single point with band energies (10 atoms, 288 k-points, bands at 57 k-points): 22 s on 4 vCPUs (AMD EPYC).", "r²SCAN single point with band energies, 6 runs (10 atoms, 288 k-points): from 12 s (bands at 144 k-points) to 19 s (bands at 840 k-points) on 16 vCPUs (AMD EPYC), summing to 97 s.", "BoltzTraP2, band interpolation and Boltzmann transport, 4 runs (10 atoms, 12 bands): from 8 s (57 irreducible k-points) to 13 s (840 irreducible k-points) on 4 vCPUs (AMD EPYC), summing to 41 s.", "Together these used 30 vCPU-minutes."]}}